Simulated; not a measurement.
{"formula": "ScF3", "space_group": "P6/mmm", "property": "relaxed structure and formation energy", "method": {"name": "r²SCAN", "program": "dft", "known_error": "On oxides and halides in our tests, it missed measured formation enthalpies by 0.07 eV per atom and volumes by 1% on average. Its competing phases and elements may have used any of our builds. Put on one zero, their energies agreed within 0.13 meV per atom in nine of ten, but about one magnetic run in fifty ended in another state."}, "notes": ["A learned potential took the relaxation's first steps, and DFT finished it. No distortion of lower symmetry was looked for, except any that an order of spins or orbitals brings, so the crystal may be unstable against one.", "The hull is built from a list of measured and predicted phases of these elements, in the same method. Most of those were relaxed by a learned potential and then loosely by DFT, which in a few left the potential's cell as it was.", "In our tests the cohesive energies of 22 transition metals missed by 0.4 eV per atom on average, and a compound carries its elements' errors in proportion.", "A label such as F1 counts that element's sites, in the structure's order.", "The formation energy is relative to hcp Sc (ferromagnetic in r²SCAN, unlike the real metal; the moments lower that metal by about 40 meV per Sc atom) and F₂ molecules.", "A real form can lie above another if it is made at high pressure or temperature. DFT can also misrank two forms, as r²SCAN puts rutile above anatase, and hcp Co above bcc.", "The gap of a halide in r²SCAN is typically 25 to 35% too narrow, by our tests."], "values": {"formation_energy_eV_per_atom": -4.247, "energy_above_hull_meV_per_atom": 9, "cohesive_energy_eV_per_atom": 5.91, "band_gap_eV": 6.99, "gap_is_direct": false, "least_direct_gap_eV": 7.34, "density_g_per_cm3": 2.37, "volume_Å3_per_atom": 17.85, "magnetic_order": "none", "dimensions_of_bonding": 3, "is_polar": false, "nearest_neighbours_Å": {"Sc–F": 2.02}, "neighbours": {"Sc": "6 F at 2.02 Å [ScF₆ octahedron]", "F1": "2 Sc at 2.02 Å (180° apart)", "F2": "2 Sc at 2.02 Å (152° apart)"}, "shortest_distances_of_other_pairs_Å": {"Sc–Sc": 3.92}, "lowest_mixture_of_other_formulas": [{"formula": "F2", "space_group": "C2/c", "share_of_atoms": 0.75, "formation_energy_eV_per_atom": -0.048, "structure_is_from": "the Materials Project"}, {"formula": "Sc", "share_of_atoms": 0.25}], "energy_above_that_mixture_meV_per_atom": -4211}, "measured": ["Measured at 305 K: a = 7.816 Å and c = 4.011 Å (Kasatkin et al., CrystEngComm, 2018; COD 7230297). The relaxed volume is 0.9% larger. In the measured cell, the relaxed fractional coordinates put every atom within 0.02 Å of its measured place.", "Measured on ScF3 (Pm-3m): cohesive energy 5.86 eV per atom (heats of formation).", "Measured on ScF3 (rhombohedral): density 2.5 g/cm³.", "Measured on ScF3 (Pm-3m): density 2.5 g/cm³.", "Measured on ScF3 (Pm-3m): formation enthalpy -1629.2 kJ/mol (298 K).", "Measured on ScF3 (ReO3 type, Pm-3m): formation enthalpy -1585.3 kJ/mol, or -4.1076 eV/atom (298 K).", "Measured on ScF3 (Pm-3m): formation enthalpy -389.4 kcal/mol (298 K).", "Measured: volume 17.69 Å³/atom (305 K, diffraction)."], "structure": {"cell": {"a": 7.832, "c": 4.031}, "sites": [["Sc", "3f", 0.5, 0, 0], ["F", "3g", 0.5, 0, 0.5], ["F", "6l", 0.2141, 0.4282, 0]], "relaxed_in": "r²SCAN", "before_relaxation": {"source": "a measured one from the Crystallography Open Database", "space_group": "P6/mmm", "cell": {"a": 7.816, "c": 4.011}, "sites": [["Sc", "3f", 0.5, 0, 0], ["F", "3g", 0.5, 0, 0.5], ["F", "6l", 0.2128, 0.4256, 0]]}}, "notes_on_the_results": {"notes": ["Through its 6 F, Sc shares corners with 6 Sc (Sc–F–Sc 152 to 180°).", "The crystal lies 9 meV per atom above another structure of this formula, a measured one (COD 4127282) in space group Pm-3m. That structure has a formation energy of −4.256 eV per atom and 16.4 Å³ per atom, and is listed with 4 atoms in its primitive cell. On its own mesh of k-points, that structure's gap is 7.0 eV in r²SCAN.", "No moments survive from a start with parallel spins.", "The band gap is indirect, from A to Γ. The least direct gap lies at M."]}, "run_times": {"relaxation_and_ground_state": ["r²SCAN single point, 2 runs (12 atoms): 10 s (54 k-points, spin-polarised) and 10 s (225 k-points) on 4 vCPUs.", "r²SCAN relaxation (12 atoms, 54 k-points, 4 steps): 11 s on 4 vCPUs (Intel Xeon).", "r²SCAN single point with band energies, 2 runs (12 atoms, 54 k-points): 10 s (bands at 42 k-points) and 13 s (bands at 49 k-points) on 4 vCPUs.", "Together these used 3.6 vCPU-minutes."]}}